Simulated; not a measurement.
{"formula": "Sr3CaV4O12", "space_group": "P2/m", "property": "effective masses", "method": {"name": "r²SCAN+U without spin–orbit coupling or phonons, as the bare bands' conductivity masses, averaged over each edge's carriers at 300 K", "program": "The DFT code and BoltzTraP2 26.3.1"}, "notes": ["A carrier's mass is the harmonic mean over directions.", "The distance to the next band is the least at one k-point, among the states within 0.1 eV of the edge.", "The moments are held in their order, which a real crystal may have lost at 300 K. Another order, even of nearly the same energy, can halve or double a heavy mass.", "Values are capped at 50 mₑ. A heavier mass is only rough, and the interpolation's noise can make it far too light.", "The calculated cell is nearly 8 copies of a smaller one. That folds the bands, so the next band can be the same one, brought from another wavevector.", "These masses can depend strongly on the U, and with the same U two codes differed by a quarter in one of our tests. Real carriers in such a crystal may hop as small polarons, which are left out.", "The remaining notes are on the crystal's structure and ground state.", "r²SCAN+U can choose the wrong magnetic order, or give one to a crystal that really has none.", "A U can give moments to a compound with one d electron that really has none, as it does the metal SrVO₃, and VO₂, whose ions really pair."], "caution": "Some of these results are doubtful; see the notes after them.", "values": {"electron_mass_mₑ": 0.73, "electron_masses_by_direction_mₑ": {"at 31° from [101]": 0.47, "at 6° from [10−1]": 0.5, "along b": "over 50"}, "electron_density_of_states_mass_mₑ": 1.8, "effective_density_of_conduction_states_at_300_K_per_cm3": 6.2e+19, "distance_to_the_next_conduction_band_of_its_spin_eV": 0.66, "hole_mass_mₑ": 4.9, "hole_masses_by_direction_mₑ": {"at 19° from [101]": 2.9, "at 18° from [10−1]": 7.3, "along b": 8.0}, "hole_density_of_states_mass_mₑ": 10, "effective_density_of_valence_states_at_300_K_per_cm3": 8.4e+20, "distance_to_the_next_valence_band_of_its_spin_eV": 0.0}, "structure": {"cell": {"a": 5.358, "b": 3.936, "c": 10.757, "beta": 90.27}, "sites": [["Sr", "1a", 0, 0, 0], ["Sr", "2m", 0.4981, 0, 0.7497], ["Ca", "1c", 0, 0, 0.5], ["V", "1e", 0.5, 0.5, 0], ["V", "1h", 0.5, 0.5, 0.5], ["V", "2n", -0.0022, 0.5, 0.7462], ["O", "1d", 0.5, 0, 0], ["O", "1g", 0.5, 0, 0.5], ["O", "2m", -0.0006, 0, 0.7431], ["O", "2n", 0.2544, 0.5, 0.8605], ["O", "2n", 0.2718, 0.5, 0.359], ["O", "2n", 0.2254, 0.5, 0.6041], ["O", "2n", 0.2437, 0.5, 0.1125]], "relaxed_in": "r²SCAN+U (U = 1 eV on V)", "starting_structure": "a calculated one from the Materials Project"}, "ground_state": {"method": "r²SCAN+U", "program": "dft", "energy_above_hull_meV_per_atom": 32, "magnetic_order": "antiferromagnetic"}, "notes_on_the_results": {"notes": ["Electrons: 0.47 mₑ at 31° from [101], 0.50 at 6° from [10−1] and 5600 along b, with a harmonic mean of 0.73. Their density-of-states mass, with all bands and valleys, is 1.82 mₑ. At the edge's own wavevector, the next band of its spin lies 0.74 eV higher. Among the states within 0.1 eV of the edge, that vertical distance falls to about 0.66 eV.", "The gap of these bands, 0.13 eV, is well under HSE06's, 1.51, but HSE06 can overstate the gaps of such compounds, so either may be the nearer.", "The real crystal may be a metal, without these band edges."], "on_the_method": {"known_error": "We have no test on magnets or on bands as narrow as its holes', whose masses depend strongly on the functional and the U, and whose real carriers often hop as small polarons."}}, "run_times": {"this_property": ["r²SCAN+U single point with band energies, 7 runs (40 atoms, 96 k-points, spin-polarised): from 30 s (bands at 2 k-points) to 2.6 min (bands at 320 k-points) on 16 vCPUs (AMD EPYC), summing to 13 min.", "BoltzTraP2, band interpolation and Boltzmann transport (40 atoms, 10 bands, 657 irreducible k-points): 20 s on 4 vCPUs (AMD EPYC).", "Together these used 3.4 vCPU-hours."]}}